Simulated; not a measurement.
{"formula": "Mg2GaTaN4", "space_group": "Pmn2_1", "property": "effective masses", "method": {"name": "r²SCAN without spin–orbit coupling or phonons, as the bare bands' conductivity masses, averaged over each edge's carriers at 300 K", "program": "The DFT code and BoltzTraP2 26.3.1", "known_error": "In our tests against HSE06 with spin–orbit coupling, r²SCAN's mean masses were 8% off for the electrons of 12 semiconductors and 13% off for the holes of nine, which were mostly too light."}, "notes": ["A carrier's mass is the harmonic mean over directions.", "The distance to the next band is the least at one k-point, among the states within 0.1 eV of the edge.", "Coordinates of k are in the reciprocal axes of the conventional cell.", "The remaining notes are on the crystal's structure and ground state.", "The gap in r²SCAN is typically 20 to 30% too narrow, by our tests."], "values": {"electron_mass_mₑ": 1.3, "electron_masses_by_direction_mₑ": {"along c": 0.94, "along a": 1.0, "along b": 3.5}, "electron_density_of_states_mass_mₑ": 2.1, "effective_density_of_conduction_states_at_300_K_per_cm3": 7.7e+19, "conduction_bottom_at": "near k = (0, 0.2, 0)", "distance_to_the_next_conduction_band_eV": 0.66, "hole_mass_mₑ": 2.0, "hole_masses_by_direction_mₑ": {"along c": 1.7, "along a": 1.9, "along b": 2.6}, "hole_density_of_states_mass_mₑ": 3.0, "effective_density_of_valence_states_at_300_K_per_cm3": 1.3e+20, "valence_top_at": "near k = (0, 0, 0.4)", "distance_to_the_next_valence_band_eV": 0.0}, "structure": {"cell": {"a": 6.621, "b": 5.839, "c": 5.23}, "sites": [["Mg", "4b", 0.2497, 0.1668, 0], ["Ga", "2a", 0, 0.3329, 0.4935], ["Ta", "2a", 0, 0.6603, 0.9943], ["N", "2a", 0, 0.3493, 0.1199], ["N", "2a", 0, 0.6479, 0.6251], ["N", "4b", 0.2484, 0.8201, 0.096]], "relaxed_in": "r²SCAN", "starting_structure": "a calculated one from the Alexandria database"}, "ground_state": {"method": "r²SCAN", "program": "dft", "energy_above_hull_meV_per_atom": 62, "magnetic_order": "none"}, "run_times": {"this_property": ["r²SCAN single point with band energies, 2 runs (16 atoms, 48 k-points): 9 s (bands at 1 k-point) and 20 s (bands at 60 k-points) on 4 vCPUs (AMD EPYC).", "r²SCAN single point with band energies, 5 runs (16 atoms, 48 k-points): from 9 s (bands at 69 k-points) to 21 s (bands at 248 k-points) on 16 vCPUs (AMD EPYC), summing to 90 s.", "BoltzTraP2, band interpolation and Boltzmann transport (16 atoms, 5 bands, 624 irreducible k-points): 40 s on 4 vCPUs (AMD EPYC).", "Together these used 29 vCPU-minutes."]}}